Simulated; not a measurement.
{"material": "amorphous SiO₂/largely crystalline HfO₂ with an oxide layer of 50% Ba and 50% La, at 3.6×10¹⁴ cations/cm²", "family": "thinner and thicker dipole layers between amorphous silica and largely crystalline hafnia", "design": {"dopant": "La", "codopant": "Ba", "share": 50, "cations": 4}, "added_cations_1e14_per_cm2": {"Ba": 1.81, "La": 1.81}, "method": "Learned potentials made this structure. NEP89 quenched the two films, and PET-MAD relaxed them, and then, with every mass set to 25 u, melted the middle of the stack at 5000 K, held it at 3200 K for 4.5 ps, cooled it to 1400 K in 9 ps and then to 100 K, and relaxed it. r²SCAN at 500 eV (PAW, Γ point, dipole correction) then relaxed it for up to 12 steps, towards 0.12 eV/Å. Atoms tagged 0 stayed where the potentials put them, and those tagged 2 moved as one body. The undoped stacks' and crystalline oxides' values were calculated beforehand in the DFT code, with the same PAW files. A threshold shift is the vacuum step of a blank, which is the same stack with a layer of HfO₂, less this stack's. The blank's layer has as many cations as this one. What HSE06 adds to the blank is taken from a blank with eight. No cell was tested for whether bonds still join the silica to the hafnia.", "check_against_measurements": "At this dose the method failed its check. With La, Al and Y, mean shifts from the blank were 0.165 V off, where predicting no shift gives 0.166, though the three came out in the measured order. From the stack with no layer, which wasn't the check's zero, they were 0.05 V off. The measured values were interpolated or scaled from other doses, and the other elements and quantities are unchecked at this one. No measured shift was compared for Ba. Measured with La alone, in other stacks: −55 mV for each 10¹⁴/cm² (Suarez-Segovia et al., IEEE Electron Device Letters), and −0.35 V from a cap of unknown dose (Sato et al., VLSI Symposium 2008).", "limits": "There is no silicon channel, gate metal or fixed charge, and the layer was put at the interface by hand. The potentials have no explicit long-range electrostatics. PET-MAD's energies favour large dipoles more than r²SCAN's do, so it probably exaggerates differences between layers. The slab's free faces can set its gap. The melt's height is fixed by an assumed volume for each oxide, which the added thickness mostly repeats.", "note": "This is one small glass. Its step scatters from glass to glass by 0.6 to 1.2 V, depending on the layer, so only the mean of many is a prediction. A state's shares are as the DFT code divides it among the atoms, and another division would give other shares.", "zero_of_the_shifts": "The blank only adds HfO₂ to HfO₂, which should shift nothing, yet its vacuum step lies 0.21 ± 0.05 V from that of the stack with no layer, for an unknown cause. So the zero of these shifts is unsure by about that much, and those from the blank were mostly more negative than the measured ones.", "threshold_shift_of_all_cells_V": {"mean": -0.642, "standard_error": 0.069, "cells": 128, "mean_from_the_stack_with_no_layer": -0.429}, "r2SCAN": {"vacuum_step_hafnia_less_silica_eV": -0.892, "slab_gap_eV": 4.103, "highest_filled_state_shares": {"Si": 0.01, "O": 0.93, "Hf": 0.02, "Ba": 0.0, "La": 0.04}, "lowest_empty_state_shares": {"Si": 0.0, "O": 0.39, "Hf": 0.61, "Ba": 0.0, "La": 0.0}, "threshold_shift_V": -1.047, "largest_force_left_eV_per_angstrom": 0.109, "dopants": {"Ba": {"effective_coordination_number": 5.49, "oxygen_bond_angstrom": 2.692, "share_of_its_oxygens_on_Si": 0.7, "share_of_its_oxygens_on_Hf": 0.5}, "La": {"effective_coordination_number": 3.53, "oxygen_bond_angstrom": 2.308, "share_of_its_oxygens_on_Si": 0.5, "share_of_its_oxygens_on_Hf": 0.62}}, "Si_O_Si_bridges": 43, "oxygens_on_one_Si": 10, "O_O_bonds": 0}, "structure_from_the_learned_potentials": {"cell_angstrom": [10.5, 10.5, 28.0], "elements": "Si O O Si O O O O O O O O O O Si O O O O Si O Si O Si O O O Si O O Si O Si Si O O O O O Si O O Si Si Si Si Si O O O O O O Si Si O O O Si Si Si Si O O O O O O Si Si O O O O O Hf O O Hf Hf O O O Hf Hf O Hf O Hf O O Hf O O O O O O O O O O Hf Hf O Hf O Hf Hf Hf O O Hf O O O O O O O O Hf O O O O O O Hf O O Hf O Hf Hf O Hf O Hf Hf Hf O O O Ba La O O O O O Ba La", "tags": "011000001100101101111111010100100110011011101011111001101100001100000110122221121212221222111222221221211121111121112211121121211222111122212122111111111", "positions_angstrom": [[5.218, 5.362, 7.917], [1.241, 8.11, 9.418], [7.867, 3.762, 9.055], [4.324, 3.213, 6.028], [1.137, 1.319, 5.843], [6.629, 0.207, 6.046], [0.399, 10.289, 7.998], [4.559, 6.758, 7.358], [1.832, 5.306, 9.07], [8.821, 0.073, 12.719], [2.836, 3.386, 5.386], [2.194, 7.564, 6.574], [0.331, 0.818, 10.935], [7.838, 1.337, 8.163], [1.442, 3.707, 9.12], [8.868, 6.002, 9.844], [4.456, 1.588, 6.156], [9.369, 8.572, 10.042], [5.372, 6.856, 11.925], [5.825, 3.911, 14.515], [5.384, 5.64, 9.488], [3.974, 10.182, 9.176], [2.706, 0.633, 9.43], [5.42, 3.0, 11.677], [0.028, 6.51, 5.425], [9.841, 2.5, 12.795], [10.154, 7.907, 7.579], [9.561, 7.027, 10.885], [5.563, 3.87, 5.152], [4.366, 4.037, 7.45], [0.233, 3.152, 14.032], [4.326, 9.26, 6.205], [7.028, 4.199, 5.853], [9.152, 4.707, 8.939], [8.764, 7.178, 12.228], [3.38, 8.829, 8.57], [7.637, 2.713, 6.062], [4.722, 9.974, 10.607], [6.282, 3.384, 12.995], [1.472, 2.885, 6.122], [3.188, 6.648, 10.708], [8.45, 1.596, 10.665], [4.197, 0.108, 12.015], [0.607, 7.782, 6.255], [1.729, 6.669, 10.025], [0.201, 0.11, 6.376], [9.507, 1.231, 11.867], [4.686, 1.649, 12.232], [5.562, 5.501, 14.397], [4.466, 4.298, 11.415], [2.592, 0.434, 11.969], [1.792, 2.91, 7.714], [9.182, 0.542, 6.065], [4.608, 5.861, 10.918], [7.561, 2.257, 9.518], [9.522, 5.233, 7.475], [6.109, 2.462, 10.282], [2.026, 2.834, 10.381], [10.381, 8.952, 8.811], [7.81, 1.194, 6.561], [5.103, 0.162, 6.598], [3.623, 8.076, 7.144], [10.349, 3.725, 9.405], [10.268, 2.555, 15.511], [5.194, 0.178, 8.206], [0.514, 9.245, 5.541], [6.644, 5.122, 7.148], [0.252, 3.848, 5.649], [9.777, 5.136, 5.888], [1.867, 1.233, 10.706], [0.565, 6.478, 11.147], [8.309, 4.967, 5.166], [5.873, 2.304, 17.753], [5.487, 8.514, 21.024], [5.488, 5.795, 20.839], [1.991, 7.05, 22.421], [1.99, 5.796, 20.839], [5.001, 10.312, 16.819], [5.234, 7.404, 13.948], [5.485, 1.794, 22.413], [5.719, 7.742, 17.855], [3.736, 0.501, 22.777], [3.778, 9.749, 19.152], [7.236, 9.632, 21.31], [0.238, 4.387, 21.327], [1.985, 3.269, 21.031], [3.981, 8.578, 17.17], [7.234, 2.941, 22.847], [8.984, 1.794, 22.415], [8.987, 3.272, 21.034], [9.368, 10.291, 16.935], [3.886, 3.192, 17.488], [7.266, 10.336, 19.112], [7.236, 8.196, 22.843], [1.981, 0.546, 20.826], [8.991, 5.8, 20.845], [8.984, 0.547, 20.826], [1.989, 8.516, 21.023], [8.719, 7.753, 17.919], [0.235, 2.941, 22.848], [5.486, 0.543, 20.825], [4.604, 3.032, 15.216], [3.737, 4.384, 21.32], [2.09, 0.516, 18.538], [3.761, 4.526, 19.206], [5.291, 6.08, 18.698], [3.739, 8.198, 22.842], [1.963, 5.61, 18.735], [7.22, 3.769, 17.344], [0.043, 3.306, 17.309], [8.623, 2.437, 17.928], [7.248, 5.034, 19.062], [5.488, 7.048, 22.422], [10.186, 7.887, 15.413], [9.08, 4.893, 17.052], [3.71, 1.808, 18.967], [7.234, 0.5, 22.782], [3.74, 5.753, 22.794], [4.696, 9.697, 13.209], [0.16, 4.56, 19.209], [1.969, 4.216, 17.269], [3.738, 9.632, 21.306], [5.359, 4.774, 17.204], [2.59, 1.687, 16.794], [7.238, 5.753, 22.8], [1.987, 9.46, 17.15], [8.988, 8.519, 21.032], [0.243, 9.825, 19.182], [9.146, 0.626, 18.703], [5.488, 3.268, 21.028], [0.245, 5.754, 22.803], [1.984, 1.794, 22.414], [0.563, 6.943, 18.299], [5.403, 0.544, 18.652], [9.153, 6.081, 18.71], [6.97, 8.14, 14.24], [0.239, 9.634, 21.308], [0.232, 0.499, 22.783], [8.99, 7.051, 22.428], [10.47, 8.599, 17.181], [7.237, 4.386, 21.325], [3.392, 6.93, 18.323], [3.735, 2.942, 22.843], [0.242, 8.197, 22.841], [7.165, 9.047, 11.559], [8.936, 6.319, 14.516], [1.746, 2.602, 13.834], [3.942, 7.895, 15.338], [0.477, 1.791, 18.547], [7.201, 3.672, 15.355], [10.43, 4.726, 14.065], [7.71, 0.026, 15.118], [3.15, 1.208, 14.713]]}, "structure_after_r2SCAN": {"cell_angstrom": [10.5, 10.5, 28.0], "elements": "Si O O Si O O O O O O O O O O Si O O O O Si O Si O Si O O O Si O O Si O Si Si O O O O O Si O O Si Si Si Si Si O O O O O O Si Si O O O Si Si Si Si O O O O O O Si Si O O O O O Hf O O Hf Hf O O O Hf Hf O Hf O Hf O O Hf O O O O O O O O O O Hf Hf O Hf O Hf Hf Hf O O Hf O O O O O O O O Hf O O O O O O Hf O O Hf O Hf Hf O Hf O Hf Hf Hf O O O Ba La O O O O O Ba La", "tags": "011000001100101101111111010100100110011011101011111001101100001100000110122221121212221222111222221221211121111121112211121121211222111122212122111111111", "positions_angstrom": [[5.218, 5.362, 7.917], [1.241, 8.147, 9.422], [7.889, 3.756, 9.03], [4.324, 3.213, 6.028], [1.137, 1.319, 5.843], [6.629, 0.207, 6.046], [0.399, 10.289, 7.998], [4.559, 6.758, 7.358], [1.827, 5.35, 9.014], [8.894, 0.267, 12.83], [2.836, 3.386, 5.386], [2.194, 7.564, 6.574], [0.376, 0.914, 10.99], [7.838, 1.337, 8.163], [1.459, 3.747, 9.102], [8.82, 6.017, 9.814], [4.456, 1.588, 6.156], [9.336, 8.606, 9.998], [5.402, 7.048, 11.785], [6.035, 4.244, 14.335], [5.384, 5.653, 9.475], [3.965, 10.196, 9.177], [2.682, 0.628, 9.444], [5.497, 3.101, 11.656], [0.028, 6.51, 5.425], [9.933, 2.724, 12.717], [10.154, 7.907, 7.579], [9.524, 7.059, 10.821], [5.563, 3.87, 5.152], [4.366, 4.037, 7.45], [0.454, 3.535, 13.739], [4.326, 9.26, 6.205], [7.028, 4.199, 5.853], [9.161, 4.715, 8.942], [8.745, 7.301, 12.156], [3.38, 8.829, 8.57], [7.637, 2.713, 6.062], [4.739, 10.07, 10.601], [6.453, 3.537, 12.889], [1.472, 2.885, 6.122], [3.164, 6.648, 10.707], [8.478, 1.622, 10.677], [4.265, 0.222, 12.016], [0.607, 7.782, 6.255], [1.717, 6.688, 10.009], [0.201, 0.11, 6.376], [9.56, 1.382, 11.911], [4.792, 1.752, 12.28], [5.363, 5.68, 14.127], [4.521, 4.386, 11.434], [2.668, 0.563, 11.997], [1.792, 2.91, 7.714], [9.182, 0.542, 6.065], [4.632, 5.948, 10.904], [7.584, 2.263, 9.518], [9.522, 5.233, 7.475], [6.126, 2.492, 10.261], [2.097, 2.894, 10.341], [10.381, 8.952, 8.811], [7.81, 1.194, 6.561], [5.103, 0.162, 6.598], [3.623, 8.076, 7.144], [10.371, 3.757, 9.423], [10.754, 3.09, 15.316], [5.194, 0.178, 8.206], [0.514, 9.245, 5.541], [6.644, 5.122, 7.148], [0.252, 3.848, 5.649], [9.777, 5.136, 5.888], [1.907, 1.312, 10.721], [0.518, 6.49, 11.08], [8.309, 4.967, 5.166], [6.365, 2.926, 17.559], [5.974, 9.143, 20.753], [5.975, 6.424, 20.568], [2.477, 7.678, 22.15], [2.476, 6.425, 20.568], [5.427, 10.882, 16.578], [5.255, 7.615, 13.824], [5.972, 2.423, 22.142], [6.201, 8.311, 17.47], [4.222, 1.13, 22.506], [4.221, 10.374, 18.893], [7.723, 10.261, 21.038], [0.724, 5.016, 21.056], [2.471, 3.898, 20.76], [4.388, 9.153, 16.989], [7.72, 3.57, 22.576], [9.471, 2.423, 22.144], [9.474, 3.901, 20.763], [9.88, 10.905, 16.678], [4.318, 3.811, 17.226], [7.727, 10.938, 18.806], [7.723, 8.825, 22.572], [2.467, 1.174, 20.555], [9.478, 6.429, 20.574], [9.47, 1.176, 20.555], [2.476, 9.145, 20.752], [9.182, 8.348, 17.626], [0.722, 3.57, 22.577], [5.972, 1.172, 20.554], [4.936, 3.322, 15.171], [4.224, 5.013, 21.048], [2.497, 1.135, 18.327], [4.235, 5.146, 18.936], [5.787, 6.684, 18.422], [4.225, 8.826, 22.571], [2.458, 6.272, 18.474], [7.698, 4.352, 17.072], [0.627, 3.846, 17.085], [9.117, 3.046, 17.659], [7.744, 5.657, 18.757], [5.975, 7.677, 22.151], [10.468, 8.454, 15.144], [9.598, 5.459, 16.766], [4.162, 2.407, 18.666], [7.72, 1.128, 22.511], [4.227, 6.382, 22.523], [4.806, 9.768, 13.153], [0.673, 5.19, 18.933], [2.472, 4.943, 16.968], [4.225, 10.261, 21.034], [5.806, 5.371, 16.95], [2.734, 2.443, 16.659], [7.725, 6.382, 22.528], [2.434, 10.17, 16.809], [9.475, 9.148, 20.76], [0.731, 10.422, 18.914], [9.611, 1.244, 18.434], [5.974, 3.897, 20.757], [0.732, 6.382, 22.532], [2.47, 2.423, 22.143], [1.055, 7.567, 17.964], [5.856, 1.172, 18.396], [9.655, 6.675, 18.414], [7.058, 8.151, 14.164], [0.726, 10.263, 21.036], [0.719, 1.128, 22.512], [9.477, 7.68, 22.157], [10.944, 9.204, 16.85], [7.724, 5.015, 21.054], [3.909, 7.624, 18.284], [4.222, 3.571, 22.572], [0.729, 8.826, 22.57], [7.269, 9.295, 11.569], [9.252, 6.674, 14.396], [1.954, 2.989, 13.411], [4.112, 8.199, 15.32], [0.896, 2.423, 18.466], [7.49, 4.39, 15.081], [10.635, 5.097, 13.661], [7.826, -0.2, 15.342], [3.165, 1.659, 14.626]]}, "run_times": ["melt and quench of 2 cells with the learned potential PET-MAD, 64 runs (153 atoms): 1,863 to 4,908 s each on 4 vCPUs (AMD EPYC, Intel Xeon).", "r²SCAN relaxation, 128 runs (153 atoms): 119 to 816 s each on 16 vCPUs (AMD EPYC, Intel Xeon).", "HSE06 single point, 4 runs (153 atoms): 329 to 444 s each on 16 vCPUs (AMD EPYC)."]}